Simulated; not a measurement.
{"formula": "BaIn2Se4", "space_group": "Fddd", "property": "electric field gradients and quadrupole couplings", "method": {"name": "r²SCAN+rVV10", "program": "dft", "known_error": "In our tests on 74 crystals, 83 quadrupole couplings of various elements lay typically 10% from the measured ones, and within 25% four times in five, though small ones can be far off."}, "notes": ["The gradients are for atoms at rest. Vzz is the tensor's principal value of largest size. A coupling is the size of eQVzz/h, for the isotope's tabulated quadrupole moment Q (Stone, IAEA, INDC(NDS)-0833, 2021). A site's number counts its element's sites in the structure's order.", "Spin–orbit coupling is left out, which can move the gradients at and beside In. In our tests it moved some heavy elements' by next to nothing, and Bi's in Bi₂Se₃ by over half.", "The remaining notes are on the crystal's structure and ground state.", "The gap in r²SCAN+rVV10 is typically 20 to 30% too narrow, by our tests."], "structure": {"origin_choice": 2, "cell": {"a": 13.639, "b": 22.529, "c": 22.768}, "sites": [["Ba", "8a", 0.125, 0.125, 0.125], ["Ba", "8b", 0.125, 0.125, 0.625], ["Ba", "16g", 0.125, 0.125, 0.3726], ["In", "32h", 0.0868, 0.3043, 0.2498], ["In", "32h", 0.1245, 0.2613, 0.7507], ["Se", "32h", 0.001, 0.25, 0.3372], ["Se", "32h", 0.0014, 0.2504, 0.6633], ["Se", "32h", 0.0043, 0.0927, 0.2488], ["Se", "32h", 0.0166, 0.0853, 0.7512]], "relaxed_in": "r²SCAN+rVV10", "starting_structure": "a calculated one from the Materials Project"}, "values": {"sites": {"Ba1": {"Vzz_1e21_V_per_m2": 5.77, "asymmetry": 0.23, "isotope": "137Ba", "quadrupole_coupling_size_MHz": 32.9, "highest_NQR_line_MHz": 16.6}, "Ba2": {"Vzz_1e21_V_per_m2": 5.11, "asymmetry": 0.47, "isotope": "137Ba", "quadrupole_coupling_size_MHz": 29.1, "highest_NQR_line_MHz": 15.1}, "Ba3": {"Vzz_1e21_V_per_m2": 5.55, "asymmetry": 0.29, "isotope": "137Ba", "quadrupole_coupling_size_MHz": 31.7, "highest_NQR_line_MHz": 16.1}, "In1": {"Vzz_1e21_V_per_m2": -6.88, "asymmetry": 0.4, "Vzz_axis": "towards a neighbouring Se", "isotope": "115In", "quadrupole_coupling_size_MHz": 128, "highest_NQR_line_MHz": 21.1}, "In2": {"Vzz_1e21_V_per_m2": -6.38, "asymmetry": 0.29, "Vzz_axis": "at 18° to its shortest bond (to Se)", "isotope": "115In", "quadrupole_coupling_size_MHz": 119, "highest_NQR_line_MHz": 19.7}, "Se1": {"Vzz_1e21_V_per_m2": -22.2, "asymmetry": 0.32}, "Se2": {"Vzz_1e21_V_per_m2": -21.8, "asymmetry": 0.36}, "Se3": {"Vzz_1e21_V_per_m2": -20.7, "asymmetry": 0.67}, "Se4": {"Vzz_1e21_V_per_m2": -22.0, "asymmetry": 0.8}}}, "ground_state": {"method": "r²SCAN+rVV10", "program": "dft", "energy_above_hull_meV_per_atom": 0, "magnetic_order": "none"}, "notes_on_the_results": {"notes": ["By Löwdin's projections, In1's p orbital along the axis of Vzz holds 0.54 electrons, and the two across it 0.51 each on average; In2's p orbital along the axis of Vzz holds 0.54 electrons, and the two across it 0.52 each on average. These counts move charge from anions to cations, so they compare only between sites with like neighbours, and to about 0.03 electron. In our tests an imbalance of under 0.2 electron followed the gradient poorly."]}, "run_times": {"this_property": ["r²SCAN+rVV10 single point with electric field gradients (56 atoms, 3×3×3 k-mesh): 75 s on 16 vCPUs (AMD EPYC).", "r²SCAN+rVV10 single point (56 atoms, 3×3×3 k-mesh): 88 s on 16 vCPUs (AMD EPYC).", "Together these used 43 vCPU-minutes."]}}